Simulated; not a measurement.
{"formula": "Rh2InSn", "space_group": "I4/mmm", "property": "plasma frequency and Fermi velocity", "method": {"name": "r²SCAN", "program": "The DFT code and BoltzTraP2 26.3.1", "known_error": "In our tests on 28 metals, its plasma frequencies missed the measured ones by 13% in the median and were mostly too high, most of all in the magnets Fe and FeSn, at 1.7 and 2.6 times the measured."}, "notes": ["BoltzTraP2 interpolated the bands from 288 irreducible k-points. The sums over the Fermi surface are at 300 K, without spin–orbit coupling. The plasma frequency is Drude's, unscreened. All electrons are taken to have one mean free path λ, which isn't calculated. Correlations that make electrons heavier are left out."], "values": {"plasma_frequency_eV": 5.57, "rms_fermi_velocity_1e5_m_per_s": 6.81, "resistivity_times_mean_free_path_1e-16_ohm_m2": 12.1, "lowest_plasma_frequency_eV": 4.61, "highest_plasma_frequency_eV": 7.11, "resistivity_times_mean_free_path_along_best_axis_1e-16_ohm_m2": 8.06, "resistivity_times_mean_free_path_along_worst_axis_1e-16_ohm_m2": 16.1}, "structure": {"cell": {"a": 4.369, "c": 6.985}, "sites": [["Rh", "4d", 0, 0.5, 0.25], ["In", "2a", 0, 0, 0], ["Sn", "2b", 0, 0, 0.5]], "relaxed_in": "r²SCAN", "starting_structure": "a calculated one from the Open Quantum Materials Database"}, "ground_state": {"method": "r²SCAN", "program": "dft", "energy_above_hull_meV_per_atom": 81, "magnetic_order": "none"}, "notes_on_the_results": {"notes": ["The plasma frequency is 4.61 eV in the ab plane and 7.11 along c, with a root mean square of 5.57. On their own k-mesh, these sums have 0.43 states per eV and atom at the Fermi level.", "The resistivity times λ is 16.1 × 10⁻¹⁶ Ω m² in the ab plane and 8.06 along c, with a harmonic mean of 12.1."]}, "run_times": {"this_property": ["r²SCAN single point with band energies, 3 runs (4 atoms, 9×9×9 k-mesh): from 8 s (bands at 288 k-points) to 11 s (bands at 320 k-points) on 4 vCPUs (AMD EPYC), summing to 29 s.", "BoltzTraP2, band interpolation and Boltzmann transport, 2 runs (4 atoms, 4 bands): 9 s (114 irreducible k-points) and 11 s (288 irreducible k-points) on 4 vCPUs (AMD EPYC).", "Together these used 3.3 vCPU-minutes."]}}